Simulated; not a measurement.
{"formula": "Ag2PtBr6", "space_group": "R-3", "property": "electric field gradients and quadrupole couplings", "method": {"name": "r²SCAN+rVV10", "program": "dft", "known_error": "In our tests on 74 crystals, 83 quadrupole couplings of various elements lay typically 10% from the measured ones, and within 25% four times in five, though small ones can be far off."}, "notes": ["The gradients are for atoms at rest. Vzz is the tensor's principal value of largest size. A coupling is the size of eQVzz/h, for the isotope's tabulated quadrupole moment Q (Stone, IAEA, INDC(NDS)-0833, 2021).", "Spin–orbit coupling is left out, which can move the gradients at and beside Pt. In our tests it moved some heavy elements' by next to nothing, and Bi's in Bi₂Se₃ by over half.", "The remaining notes are on the crystal's structure and ground state.", "r²SCAN+rVV10 puts Cu's and Ag's filled d levels too high, so such a compound's gap is typically 1 to 2 eV too narrow, and can close."], "structure": {"cell": {"a": 6.852, "c": 17.29}, "sites": [["Ag", "6c", 0, 0, 0.301], ["Pt", "3a", 0, 0, 0], ["Br", "18f", 0.0348, 0.3115, 0.0834]], "relaxed_in": "r²SCAN+rVV10", "starting_structure": "a calculated one, made by putting other elements into a structure from the Materials Project or the Crystallography Open Database and relaxing it with the learned potential PET-OMat"}, "values": {"sites": {"Ag": {"Vzz_1e21_V_per_m2": 4.11, "asymmetry": 0.0}, "Pt": {"Vzz_1e21_V_per_m2": null}, "Br": {"Vzz_1e21_V_per_m2": 50.1, "asymmetry": 0.24, "Vzz_axis": "towards a neighbouring Pt", "isotope": "79Br", "quadrupole_coupling_size_MHz": 374, "highest_NQR_line_MHz": 189}}}, "ground_state": {"method": "r²SCAN+rVV10", "program": "dft", "energy_above_hull_meV_per_atom": 0, "magnetic_order": "none"}, "notes_on_the_results": {"notes": ["In 10²¹ V/m², Vzz comes out as +0.12 (asymmetry 0.00) at Pt. That isn't given as a value, since it's what is left of large parts that cancel, on which our codes have disagreed.", "By Löwdin's projections, Br's p orbital along the axis of Vzz holds 1.49 electrons, and the two across it 1.91 each on average. These counts move charge from anions to cations, so they compare only between sites with like neighbours, and to about 0.03 electron. In our tests such counts followed large changes of a gradient, but not always those of about 10%."]}, "run_times": {"this_property": ["r²SCAN+rVV10 single point with electric field gradients (9 atoms, 196 k-points): 27 s on 4 vCPUs (Intel Xeon).", "r²SCAN+rVV10 single point (9 atoms, 196 k-points): 16 s on 4 vCPUs (Intel Xeon).", "Together these used 2.9 vCPU-minutes."]}}